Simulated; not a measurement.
{"formula": "EuTe", "space_group": "Fm-3m", "property": "sound speeds, the Debye temperature, and rough estimates of the thermal conductivity", "method": {"name": "Christoffel's equation for sound, starting from the crystal as relaxed in vdW-DF-cx", "program": "VASP 6.6.1", "run_in": "vdW-DF-cx", "by_quantity": ["Debye temperature, longitudinal speed of sound, transverse speed of sound: vdW-DF-cx, from the elastic constants"], "in_general": "The elastic constants, from strained cells in the ground state's own method, give the speeds and the Debye temperature. Cahill's model gives the conductivity of a glass, and Slack's formula a rough one for the crystal, with no scattering calculated and the anharmonicity guessed from Poisson's ratio. In our test on 51 measured crystals, with r²SCAN's elastic constants, Slack's was typically off by a factor of 2.6, either way. The ground state's own program gives the stresses. Our own scripts fit the elastic constants to them, and apply the published formulas.", "caveats": ["The ground state's runs didn't search the filling of the open d or f shell, so a state of lower energy, perhaps with a gap, may have been missed."]}, "structure": {"cell": {"a": 6.415}, "sites": [["Eu", "4a", 0, 0, 0], ["Te", "4b", 0.5, 0.5, 0.5]], "relaxed_in": "vdW-DF-cx", "starting_structure": "a measured one from the Crystallography Open Database"}, "values": {"longitudinal_sound_speed_of_a_polycrystal_in_km/s": 3.24, "shear_sound_speed_of_a_polycrystal_in_km/s": 1.93, "Debye_mean_of_the_sound_speeds_in_km/s": 2.05, "highest_sound_speed_in_any_direction_in_km/s": 3.96, "lowest_sound_speed_in_any_direction_in_km/s": 1.48, "acoustic_impedance_of_a_polycrystal_in_MRayl": 22.8, "Debye_temperature_from_the_elastic_constants_in_K": 190, "least_lattice_thermal_conductivity_at_300_K_by_Cahill's_model_in_W/(m_K)": 0.37, "lattice_thermal_conductivity_at_300_K_by_Slack's_formula_in_W/(m_K)": null}, "notes_on_the_results": {"notes": ["Sound, from the elastic constants by VASP's vdW-DF-cx: in a polycrystal 3.24 km/s lengthwise and 1.93 in shear, from a bulk modulus of 38.6 GPa, a shear modulus of 26.3 GPa and a density of 7.03 g/cm³. Its acoustic impedance is 22.8 MRayl.", "The three waves' speeds in km/s are 3.96, 1.48 and 1.48 along a. Over all directions they range from 1.48 to 3.96.", "Debye temperature: 190 K, from a mean speed of 2.05 km/s, which is over the single crystal's directions and weights the slowest waves most.", "Cahill's model gives 0.37 W/(m K) at 300 K for the conductivity that its lattice would have as a glass, which is roughly the least that it could have.", "In vdW-DF-cx it is a metal, whose electrons carry and scatter heat, so Slack's estimate is left out."]}, "run_times": {"this_calculation": ["The learned potential PET-OMat, finite-difference Hessian to precondition DFT's relaxation, 3 runs (2 atoms): 1 s each on 4 vCPUs (AMD EPYC), summing to 3 s.", "VASP, vdW-DF-cx relaxation in a fixed cell for the elastic constants, 3 runs (2 atoms, 18×18×18 k-mesh, spin-polarised, 1 step): 2.1 to 7.0 min each on 16 vCPUs (AMD EPYC), summing to 15 min.", "Together these used 4.1 vCPU-hours."]}}